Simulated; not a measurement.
{"formula": "Ca2Pt3In", "space_group": "R-3m", "property": "electric field gradients and quadrupole couplings", "method": {"name": "r²SCAN", "program": "dft", "known_error": "These runs use's own PAW data, which differ from the ground state's."}, "notes": ["The gradients are for atoms at rest. Vzz is the tensor's principal value of largest size. A coupling is the size of eQVzz/h, for the isotope's tabulated quadrupole moment Q (Stone, IAEA, INDC(NDS)-0833, 2021).", "Spin–orbit coupling is left out, which can move the gradients at and beside Pt and In. In our tests it moved some heavy elements' by next to nothing, and Bi's in Bi₂Se₃ by over half.", "We haven't compared a gradient at Pt with measurement, so the known error doesn't cover it."], "caution": "Some of these results are doubtful; see the notes after them.", "structure": {"cell": {"a": 5.645, "c": 12.995}, "sites": [["Ca", "6c", 0, 0, 0.3768], ["Pt", "9d", 0.5, 0, 0.5], ["In", "3a", 0, 0, 0]], "relaxed_in": "r²SCAN", "starting_structure": "a calculated one from the Alexandria database"}, "values": {"sites": {"Ca": {"Vzz_1e21_V_per_m2": -0.13, "asymmetry": 0.0, "isotope": "43Ca", "quadrupole_coupling_size_MHz": 0.127, "highest_NQR_line_MHz": 0.027}, "Pt": {"Vzz_1e21_V_per_m2": -24.0, "asymmetry": 0.47, "Vzz_axis": "at 48° to its shortest bond (to In)"}, "In": {"Vzz_1e21_V_per_m2": -12.3, "asymmetry": 0.0, "isotope": "115In", "quadrupole_coupling_size_MHz": 229, "highest_NQR_line_MHz": 38.2}}}, "ground_state": {"method": "r²SCAN", "program": "dft", "energy_above_hull_meV_per_atom": 33, "magnetic_order": "none"}, "notes_on_the_results": {"notes": ["By Löwdin's projections in the DFT code, Pt's d orbitals hold 9.09 electrons, and dxy + dx²−y² − (dxz + dyz)/2 − dz² is +0.10, with z along the axis of Vzz. These counts move charge from anions to cations, so they compare only between sites with like neighbours, and to about 0.03 electron. A positive imbalance makes Vzz more positive, but uneven p orbitals, which aren't counted, often outweigh it.", "The gradient at Pt is what is left of large parts that cancel.", "At Ca and In, a coarser mesh of k-points may change the gradient by up to a quarter, or by 0.04 × 10²¹ V/m² where it is small."]}, "run_times": {"this_property": ["r²SCAN single point with electric field gradients (6 atoms, 15×15×15 k-mesh): 1.9 min on 4 vCPUs (Intel Xeon).", "r²SCAN single point with electric field gradients on a coarser k-mesh as a check (6 atoms, 12×12×12 k-mesh): 57 s on 4 vCPUs (Intel Xeon).", "r²SCAN single point (6 atoms, 9×9×9 k-mesh): 18 s on 4 vCPUs (AMD EPYC).", "Together these used 12 vCPU-minutes."]}}